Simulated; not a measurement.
{"formula": "BiMg2ZrO6", "space_group": "R3", "property": "refractive index and optical absorption", "method": {"name": "r²SCAN by independent particles, moved to HSE06's gap, without excitons, local fields, phonons or spin–orbit coupling", "program": "dft", "known_error": "We have no test on magnets, and in our tests on 54 other crystals with direct gaps over 1.2 eV, it missed the refractive index measured below the gap by 3% on average."}, "notes": ["In a magnet one shift for all transitions is crude, and those within an ion's own shell, which colour many such crystals, are missing.", "The onsets share the error of HSE06's gap. We have no test on such magnets, and in our tests on 44 magnetic insulators of 3d metals HSE06 missed the measured gap by 0.7 eV on average.", "Coordinates of k are in the reciprocal axes of the conventional cell.", "The remaining notes are on the crystal's structure and ground state.", "r²SCAN can choose the wrong magnetic order, or give one to a crystal that really has none."], "caution": "The crystal's structure or ground state is in some doubt; see the notes after the results.", "values": {"refractive_index_at_long_wavelengths": 2.22, "electronic_permittivity": 4.93, "refractive_index_at_589_nm": 2.42, "refractive_index_at_589_nm_by_polarisation": {"across c": 2.47, "along c": 2.31}, "birefringence_at_long_wavelengths": 0.115, "birefringence_at_589_nm": 0.159, "abbe_number": null, "onset_of_direct_absorption_at_1_per_μm_eV": 2.56, "onset_above_band_gap_eV": 1.55, "onset_of_direct_absorption_at_10_per_μm_eV": 2.74, "direct_absorption_at_589_nm_per_μm": 0, "efficiency_of_an_ideal_solar_cell_0.5_μm_thick_by_direct_absorption_percent": 3.3}, "structure": {"cell": {"a": 5.389, "c": 14.334}, "sites": [["Bi", "3a", 0, 0, 0], ["Mg", "3a", 0, 0, 0.2135], ["Mg", "3a", 0, 0, 0.7162], ["Zr", "3a", 0, 0, 0.5035], ["O", "9b", 0.029, 0.6708, 0.7804], ["O", "9b", 0.0612, 0.364, 0.2777]], "relaxed_in": "r²SCAN", "starting_structure": "a calculated one from the Alexandria database"}, "ground_state": {"method": "r²SCAN", "program": "dft", "energy_above_hull_meV_per_atom": 82, "magnetic_order": "ferromagnetic", "kind_of_order_is_decided_in_this_method": false}, "notes_on_the_results": {"notes": ["Every transition is moved up by 0.82 eV, which makes the least direct gap 2.55 eV, as in HSE06. The band gap in HSE06 is 1.01 eV, and without a phonon or the flip of a spin nothing is absorbed between the two.", "The transition across r²SCAN's least direct gap, at a point near k = (0, 0, 0.1), is allowed: its Kane energy 2|p|²/m is 2.32 eV, as a mean over polarisations (3.5 across c and 0.00 along c). That is summed over the 2 transitions within about 0.03 eV of the lowest.", "The polarisations' onsets lie close together: their spread, from where one reaches 1 per μm to where all do, is 0.05 eV.", "Up to 10 eV, the mean ε₂, smoothed by 0.1 eV, has peaks of 4.3 at 3.0 eV, 3.7 at 5.1 eV and 5.4 at 7.8 eV.", "The mean index rises by 0.3918 from 656 to 486 nm, for an Abbe number of 3.6, which doesn't count, since the crystal absorbs at or near those wavelengths.", "Sunlight (AM1.5G) offers 47.4 mA/cm² above the band gap of 1.01 eV, of which a film 500 nm thick on a mirror, with no reflection at its front, absorbs 5.4 by direct transitions. With only the radiative loss of a perfect absorber with that gap, a film's efficiency would be 3.3%.", "The remaining notes are on the crystal's structure and ground state.", "The magnetic order is undecided, since the lowest states are too close to rank with confidence.", "The gap depends on the order: in r²SCAN and on the same k-points, another state, with opposed spins and no net moment, has a gap that is 0.19 eV wider.", "In r²SCAN, a gap as narrow as this crystal's is often half the real one, or less.", "By the formula's charges, its Bi has a partly filled s shell, so in the real crystal those ions may split into two valences, and have no moments. In our tests the lowest forms of BaBiO₃, SrBiO₃ and BiO₂ had two Bi sites and no moments."]}, "run_times": {"this_property": ["HSE06 single point with band energies (10 atoms, 4×4×4 k-mesh, bands at 3 k-points, spin-polarised): 25 s on 16 vCPUs (AMD EPYC).", "r²SCAN single point with independent-particle optics, 2 runs (10 atoms, 392 k-points, spin-polarised): 30 s (1 k-point for the optics, 20 empty bands) and 2.4 min (33 empty bands, k·p interpolation between the k-points) on 16 vCPUs (AMD EPYC).", "Together these used 53 vCPU-minutes."]}}